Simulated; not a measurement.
{"formula": "NaSmSe2", "space_group": "R-3m", "property": "point defect", "of": {"defect": "Zr on Sm's site"}, "method": {"name": "r²SCAN+rVV10 supercell at one k-point, searched from several starting structures in PBEsol, corrected for its size, and set against HSE06's band edges", "program": "VASP 6.6.1, with our DFT code for the band edges and the permittivity, and pydefect 0.10.1 for the correction"}, "notes": ["Charges from +1 to −1 were calculated, in a supercell of 48 atoms whose images lie 11.1 Å apart. There, at one mean-value k-point, away from Γ, VASP relaxed ten defect structures with PBEsol, and then, with r²SCAN+rVV10, the best at each charge that the defect held. A relaxation stops, often at its first step in the second functional, once it is predicted to gain under 4 meV more in the first or 8 meV in the second, and that gain is counted. One that runs out of steps may have up to 50 meV left. The size correction (after Kumagai and Oba) uses a static permittivity of 9.2 to 16.2 by axis.", "The competing phases have Sm only as trivalent, so a real phase with another valence could raise the defect's least cost.", "Where Zr has a partly filled d or f shell, its levels are less sure, since r²SCAN misplaces such a shell.", "The remaining notes are on the crystal's structure and ground state.", "Sm is calculated as trivalent, with its 4f electrons held in the core, so their moment and levels are left out. Its PAW file is pslibrary's, regenerated with an added f projector that was set by agreement with VASP.", "Sm's empty 4f level may really lie below the conduction band, and narrow the gap.", "The gap in r²SCAN+rVV10 is usually too narrow, unless a real 4f level lies inside it."], "caution": "Some of these results are doubtful; see the notes after them.", "structure": {"cell": {"a": 4.191, "c": 20.617}, "sites": [["Na", "3a", 0, 0, 0], ["Sm", "3b", 0, 0, 0.5], ["Se", "6c", 0, 0, 0.2458]], "relaxed_in": "r²SCAN+rVV10", "starting_structure": "a calculated one from the Materials Project"}, "values": {"host_band_gap_eV": 2.54, "stable_charges": [1, 0], "further_charges_may_be_stable": true, "transition_levels": [{"charges": "+1/0", "above_valence_band_eV": 2.04, "below_conduction_band_eV": 0.5, "kind": "electron localised at the defect"}], "formation_energy_with_fermi_level_at_valence_band_top_eV": {"+1": -1.66, "0": 0.38, "-1": 3.04}, "formation_energy_with_fermi_level_in_mid_gap_eV": -0.39, "growth_for_these_energies": {"favours_the_defect": "most", "chemical_potentials_from_elements_at_0_K_eV": {"Zr": -0.86, "Sm": -2.55}, "in_equilibrium_with": ["solid ZrSe from the Materials Project", "solid Na₂ZrSe₃ from the Materials Project"]}, "unpaired_electrons_outside_4f_shells": {"+1": 0, "0": 1}, "capture_of_a_carrier": {"charge_before": 0, "captures": "hole", "zero_phonon_line_eV": 2.04, "relaxation_energy_eV": 0.3, "mean_phonon_energy_meV": 22, "huang_rhys_factor": 13.6, "classical_barrier_to_nonradiative_capture_eV": 2.56, "emission_peak_if_radiative_eV": 1.75, "emission_width_at_300_K_eV": 0.3}}, "ground_state": {"method": "r²SCAN+rVV10", "program": "our DFT code", "energy_above_hull_meV_per_atom": 0, "magnetic_order_without_4f_moments": "none"}, "notes_on_the_results": {"notes": ["Aligned by the mean electrostatic potential, HSE06's valence-band top lies 0.27 eV below r²SCAN+rVV10's, and its conduction-band bottom 0.17 eV above r²SCAN+rVV10's, whose gap is 2.10 eV with the supercell's settings. The 4f electrons of Sm are held in the core, so any band edge, level or trapping that they would bring is left out. Unless it is said below, a deep level stays put while those edges move, so its depth changes by that edge's shift.", "At the level (+1/0) the electron is localised on a single Zr (one with 6 Se neighbours). Its energy is taken from the orbital that it fills, in the distorted cell with that orbital empty, since r²SCAN would spread it out, and moves with the conduction-band bottom from r²SCAN to HSE06. It isn't known whether the defect can turn negative, since no starting structure put a second electron into the first one's distortion.", "At a charge of +1, it has 6 Se at 2.74 Å, where Sm had 6 Se at 2.92 Å. At a charge of 0 the defect has the localised electron. 66% of its orbital is on one Zr. The Zr's 6 bonds to Se, of 2.74 Å, lengthen by between 0.03 and 0.07 Å.", "At a charge of 0 the defect can capture a hole from the valence-band top, which frees 2.04 eV. The atoms then move, by 1.6 amu^½ Å in mass-weighted distance, and give 0.30 eV to phonons, so the emission peaks at 1.75 eV. Of that relaxation, 0.18 eV is the correction for the cell's size, mostly for the ions' polarisation beyond it. The motion and its forces are only those within the cell. By the forces that set off that motion, the phonons' mean energy is 22 meV, and so the Huang–Rhys factor is 14. That makes the band 0.19 eV wide at half its height in the cold, and 0.30 eV at 300 K. The two states' parabolas cross 2.6 eV up, which is the classical barrier to capture without light. Any error in HSE06's gap passes into these energies. Stiff modes rule the phonons' mean energy, so the Huang–Rhys factor is a lower bound. In our tests in GaN, this method's emission peaks were 0.15 to 0.9 eV too low.", "With the Fermi level less than 1.66 eV above the valence-band top its energy is below zero, so it would form until it had pushed the Fermi level back.", "Only the nearest neighbours are listed, so longer bonds may be left out. HSE06 often makes so wide a gap too narrow, by a few tenths of an eV or, in the widest, by over 2 eV, so levels may lie further from one edge or both than is given, and one just inside the true gap may be missed. The edges' error also passes into the formation energies of charged states, and of those with a shallow or localised carrier.", "The remaining notes are on the crystal's structure and ground state.", "An estimate puts this formula's other structure higher. It rests on a stored DFT result in VASP's r²SCAN+rVV10, shifted by a fit to the scale of our DFT code's r²SCAN+rVV10. Only the shift depends on a structure that a learned potential relaxed."], "on_the_method": {"known_error": "Twenty donors' levels were 0.15 eV from measured ones on average, but the seven deeper than 0.1 eV were 0.4 off and the worst 1.4; formation energies were 0.5 eV off for Schottky and Frenkel pairs, nearly all in halides, and a like calculation of neutral oxygen vacancies was 0.8 eV off."}}, "run_times": {"this_property": ["Our DFT code, r²SCAN single point, 2 runs (4 atoms): 6 s (108 k-points) and 8 s (392 k-points) on 4 vCPUs (AMD EPYC).", "Our DFT code, r²SCAN single point with band energies, 3 runs (4 atoms): from 5 s (196 k-points, bands at 4 k-points) to 9 s (108 k-points, bands at 68 k-points) on 4 vCPUs (AMD EPYC), summing to 20 s.", "Our DFT code, HSE06 single point with band energies (4 atoms, 108 k-points, bands at 1 k-point): 18 s on 16 vCPUs (AMD EPYC).", "Our DFT code, r²SCAN DFPT Γ-point phonons, permittivity and Born charges with their ground state (4 atoms, 196 k-points, 256-point k-mesh for the field's response in a reduced basis, 1,944-point k-mesh for the sum of the electric susceptibility): 4.8 min on 4 vCPUs (AMD EPYC).", "pydefect, finite-size charge corrections, 15 runs: 2 to 4 s each on 4 vCPUs (AMD EPYC), summing to 35 s.", "Its runs, timed or not, include those on the perfect crystal, and any on an element, but not those behind its hull of competing phases."]}}